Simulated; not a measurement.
{"formula": "LaWN3", "space_group": "R3m", "property": "spin–orbit splittings at the band edges", "method": {"name": "r²SCAN with spin–orbit coupling", "program": "dft", "known_error": "In our tests on 11 semiconductors with no atom heavier than tellurium, r²SCAN's split-off energies were typically 5% under the measured ones (in Carrier and Wei, arXiv:cond-mat/0403409), while its gaps are usually too narrow, and its spin splittings have had only one test against measurement (Sakano et al., arXiv:1205.3005)."}, "notes": ["The bands, and so the gap, were made self-consistent with spin–orbit coupling, with no atom moved.", "Coordinates of k are in the reciprocal axes of the conventional cell.", "The remaining notes are on the crystal's structure and ground state.", "With spin–orbit coupling a gap in r²SCAN is usually too narrow, so it needn't be nearer the real one than the gap without."], "caution": "The crystal's structure or ground state is in some doubt; see the notes after the results.", "values": {"r²SCAN_gap_without_the_coupling_eV": 1.01, "r²SCAN_gap_with_the_coupling_eV": 0.9, "valence_top_at": "zone-boundary point k = (0, 0, 1.5)", "conduction_bottom_at": "near k = (0, 0.24, 0.03)", "valence_spin_splitting_meV": 0, "valence_spin_splitting_coefficient_α_eV_Å": "under 0.05", "conduction_spin_splitting_meV": 230}, "measured": ["Measured on LaWN3 (R3c): band gap 1.2 eV (powder)."], "structure": {"cell": {"a": 5.669, "c": 7.03}, "sites": [["La", "3a", 0, 0, 0], ["W", "3a", 0, 0, 0.4986], ["N", "9b", 0.1644, 0.8356, 0.2882]], "relaxed_in": "r²SCAN", "starting_structure": "a calculated one from the Materials Project"}, "ground_state": {"method": "r²SCAN", "program": "dft", "energy_above_hull_meV_per_atom": 17, "magnetic_order": "none"}, "notes_on_the_results": {"notes": ["Without the coupling, neither edge is a threefold level that lies clear of the other bands, so no split-off energy is given.", "Spins at the valence edge: the band's two branches lie within 1 meV of each other. Near the zone-boundary point k = (0, 0, 1.5) they have no splitting that is linear in k, or one with a coefficient under 0.05 eV Å. The fit gives about 0.013, which is too small to be resolved here.", "Spins at the conduction edge: the band's two branches lie 235 meV apart. The edge is a valley away from the k-points at which time reversal makes them meet, so it has no linear coefficient. Of such points the band comes nearest to the edge at Γ, 312 meV higher, near which its branches part by 2αk, with α of 0.19 eV Å across [0 0 1] and next to nothing along it.", "The remaining notes are on the crystal's structure and ground state.", "The crystal lies 17 meV per atom above another structure of this formula, one from the Materials Project in space group R3c.", "At its size, the gap in r²SCAN is typically 20 to 40% too narrow, by our tests, and can be under half the real one."]}, "run_times": {"this_property": ["r²SCAN+SOC single point with band energies (5 atoms, 128 k-points, with a search for the band edges over many further k-points): 18 s on 4 vCPUs (AMD EPYC)."]}}